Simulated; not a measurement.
{"material": "amorphous Pr₀.₇Zr₀.₃O₁N₀.₄₃ on GaN", "family": "amorphous insulators on GaN and silicon carbide", "design": {"channel": "GaN", "host": "Pr", "guest": "Zr", "share": 0.3, "nitrogen": 0.3}, "what": "one periodic stack of amorphous Pr₀.₇Zr₀.₃O₁N₀.₄₃ and GaN(0001), with two interfaces", "formula": "Ga120Pr28Zr12H18N140O45", "method": "Quenched from the melt with the learned potential PET-MAD, and partly relaxed in r²SCAN (our DFT code) with the channel's inner planes held. The barriers use this stack's line-up, HSE06 edges for the channel, and dielectric-dependent PBE0 edges for the vibrating glass. The channel is two mirrored halves, whose backs are capped with hydrogen and face each other across a gap.", "check_against_measurements": {"summary": "Barriers for holes were compared with 18 photoemission values from three groups, mostly of simple oxides on GaN. A change of insulator within one group's values was 0.63 eV off, against 1.03 eV for predicting no change, but among the metal oxides alone it was hardly better than predicting no change. Barriers for electrons failed the same check (1.6 eV off, no better than no change), and oxynitrides, the interface's own dipole and the other properties are unchecked.", "properties": {"barrier for holes": {"bar": "missed, with an error in a change of 0.63 eV, where 0.5 was allowed and predicting no change gives 1.03", "least_change_taken_as_resolved": "0.65 eV"}}, "failed": {"barrier for electrons": "an error in a change of 1.63 eV, against a bar of 0.50 and 1.60 for predicting no change"}}, "known_limit": "Against 12 measured cases on GaN and SiC, ten of this method's conduction edges were within about 0.8 eV, as often high as low. MgO's was about 3 eV too low, and that of an oxide of Al and Ti 1.5 eV too high. So a change in the barrier for electrons between insulators was no better than predicting none. Where our DFT code holds a lanthanide's 4f shell in the core, it uses pslibrary's PAW files with an added f projector. That projector was set by agreement with VASP, so a repeat in VASP isn't wholly independent.", "caveats": ["The learned potential treated Pr as La. DFT has Pr with its 4f shell in the core, so the edges leave out any 4f levels.", "By our own rule, a cell is partly crystallised if its cations' strongest Bragg peak is over half a perfect crystal's. Glassy ones have 0.15 to 0.4 of it, and some lie between.", "The hybrid's gaps of these glasses can miss those of real films by about 2 eV either way. Silica's is 9.9 eV against a measured 8.9 (Afanas'ev and Stesmans, 2000), and MgO's barriers on GaN are 2.3 eV for holes and 0.1 for electrons, against a measured 1.2 and 2.8 (Supardan and colleagues, 2019)."], "quench_ps": 13.8, "partly_crystallised": false, "strongest_bragg_peak_of_the_cations": 0.359, "barriers_ev": {"electrons": 0.787, "holes": -0.45}, "r2scan_gap_at_one_k_point_ev": 1.748, "largest_force_left_ev_angstrom": 0.068, "structure_from_learned_potential": {"lattice_angstrom": [[9.567, 5.524, 0.0], [-9.567, 5.524, 0.0], [0.0, 0.0, 48.135]], "sites_fractional": [["Ga", 0.9991, 0.5011, 0.5745], ["Ga", 0.1597, 0.8306, 0.5803], ["Ga", 0.9978, 0.995, 0.5831], ["Ga", 0.1711, 0.3362, 0.5847], ["Ga", 0.3327, 0.6693, 0.5855], ["Ga", 0.334, 0.1633, 0.5735], ["Ga", 0.4995, 0.502, 0.5864], ["Ga", 0.6659, 0.8481, 0.5834], ["Ga", 0.491, 0.0018, 0.584], ["Ga", 0.6667, 0.3295, 0.5851], ["Ga", 0.829, 0.6639, 0.5841], ["Ga", 0.8396, 0.1702, 0.5824], ["N", 0.1667, 0.6667, 0.5684], ["N", 0.3258, 0.994, 0.5664], ["N", 0.165, 0.1658, 0.5701], ["N", 0.3346, 0.5016, 0.571], ["N", 0.4947, 0.8368, 0.5695], ["N", 0.5025, 0.3347, 0.5702], ["N", 0.6646, 0.6723, 0.5717], ["N", 0.8388, 0.0047, 0.5692], ["N", 0.6681, 0.1656, 0.5706], ["N", 0.8288, 0.497, 0.5694], ["N", 0.9921, 0.8293, 0.569], ["N", 0.0059, 0.3365, 0.569], ["Ga", 0.1695, 0.6682, 0.5278], ["Ga", 0.3333, 0.9975, 0.5267], ["Ga", 0.1639, 0.1665, 0.5282], ["Ga", 0.3342, 0.5009, 0.5301], ["Ga", 0.4992, 0.8336, 0.5294], ["Ga", 0.5031, 0.3368, 0.5285], ["Ga", 0.666, 0.668, 0.5302], ["Ga", 0.8333, 0.9997, 0.5288], ["Ga", 0.6664, 0.1661, 0.5296], ["Ga", 0.8308, 0.4999, 0.5282], ["Ga", 0.9983, 0.8327, 0.5287], ["Ga", 0.0008, 0.3318, 0.528], ["N", 0.0, 0.5, 0.5156], ["N", 0.1667, 0.8333, 0.5156], ["N", 0.0, 0.0, 0.5156], ["N", 0.1667, 0.3333, 0.5156], ["N", 0.3333, 0.6667, 0.5156], ["N", 0.3333, 0.1667, 0.5156], ["N", 0.5, 0.5, 0.5156], ["N", 0.6667, 0.8333, 0.5156], ["N", 0.5, 0.0, 0.5156], ["N", 0.6667, 0.3333, 0.5156], ["N", 0.8333, 0.6667, 0.5156], ["N", 0.8333, 0.1667, 0.5156], ["Ga", 0.0, 0.5, 0.475], ["Ga", 0.1667, 0.8333, 0.475], ["Ga", 0.0, 0.0, 0.475], ["Ga", 0.1667, 0.3333, 0.475], ["Ga", 0.3333, 0.6667, 0.475], ["Ga", 0.3333, 0.1667, 0.475], ["Ga", 0.5, 0.5, 0.475], ["Ga", 0.6667, 0.8333, 0.475], ["Ga", 0.5, 0.0, 0.475], ["Ga", 0.6667, 0.3333, 0.475], ["Ga", 0.8333, 0.6667, 0.475], ["Ga", 0.8333, 0.1667, 0.475], ["N", 0.1667, 0.6667, 0.4617], ["N", 0.3333, 1.0, 0.4617], ["N", 0.1667, 0.1667, 0.4617], ["N", 0.3333, 0.5, 0.4617], ["N", 0.5, 0.8333, 0.4617], ["N", 0.5, 0.3333, 0.4617], ["N", 0.6667, 0.6667, 0.4617], ["N", 0.8333, 1.0, 0.4617], ["N", 0.6667, 0.1667, 0.4617], ["N", 0.8333, 0.5, 0.4617], ["N", 0.0, 0.8333, 0.4617], ["N", 1.0, 0.3333, 0.4617], ["Ga", 0.1667, 0.6667, 0.421], ["Ga", 0.3333, 1.0, 0.421], ["Ga", 0.1667, 0.1667, 0.421], ["Ga", 0.3333, 0.5, 0.421], ["Ga", 0.5, 0.8333, 0.421], ["Ga", 0.5, 0.3333, 0.421], ["Ga", 0.6667, 0.6667, 0.421], ["Ga", 0.8333, 1.0, 0.421], ["Ga", 0.6667, 0.1667, 0.421], ["Ga", 0.8333, 0.5, 0.421], ["Ga", 0.0, 0.8333, 0.421], ["Ga", 1.0, 0.3333, 0.421], ["N", 0.0, 0.5, 0.4077], ["N", 0.1667, 0.8333, 0.4077], ["N", 0.0, 0.0, 0.4077], ["N", 0.1667, 0.3333, 0.4077], ["N", 0.3333, 0.6667, 0.4077], ["N", 0.3333, 0.1667, 0.4077], ["N", 0.5, 0.5, 0.4077], ["N", 0.6667, 0.8333, 0.4077], ["N", 0.5, 0.0, 0.4077], ["N", 0.6667, 0.3333, 0.4077], ["N", 0.8333, 0.6667, 0.4077], ["N", 0.8333, 0.1667, 0.4077], ["Ga", 0.0, 0.5, 0.3671], ["Ga", 0.1667, 0.8333, 0.3671], ["Ga", 0.0, 0.0, 0.3671], ["Ga", 0.1667, 0.3333, 0.3671], ["Ga", 0.3333, 0.6667, 0.3671], ["Ga", 0.3333, 0.1667, 0.3671], ["Ga", 0.5, 0.5, 0.3671], ["Ga", 0.6667, 0.8333, 0.3671], ["Ga", 0.5, 0.0, 0.3671], ["Ga", 0.6667, 0.3333, 0.3671], ["Ga", 0.8333, 0.6667, 0.3671], ["Ga", 0.8333, 0.1667, 0.3671], ["N", 0.1667, 0.6667, 0.3538], ["N", 0.3333, 1.0, 0.3538], ["N", 0.1667, 0.1667, 0.3538], ["N", 0.3333, 0.5, 0.3538], ["N", 0.5, 0.8333, 0.3538], ["N", 0.5, 0.3333, 0.3538], ["N", 0.6667, 0.6667, 0.3538], ["N", 0.8333, 1.0, 0.3538], ["N", 0.6667, 0.1667, 0.3538], ["N", 0.8333, 0.5, 0.3538], ["N", 0.0, 0.8333, 0.3538], ["N", 1.0, 0.3333, 0.3538], ["H", 0.3333, 1.0, 0.3326], ["H", 0.1667, 0.1667, 0.3326], ["H", 0.3333, 0.5, 0.3326], ["H", 0.5, 0.8333, 0.3326], ["H", 0.6667, 0.6667, 0.3326], ["H", 0.6667, 0.1667, 0.3326], ["H", 0.8333, 0.5, 0.3326], ["H", 0.0, 0.8333, 0.3326], ["H", 1.0, 0.3333, 0.3326], ["Ga", 0.0066, 0.5051, 0.0122], ["Ga", 0.1708, 0.8312, 0.9995], ["Ga", 0.9719, 0.9814, 0.9983], ["Ga", 0.1437, 0.3195, 0.9973], ["Ga", 0.3319, 0.6543, 0.997], ["Ga", 0.3253, 0.1655, 0.9989], ["Ga", 0.5166, 0.4956, 0.9997], ["Ga", 0.6865, 0.8429, 0.9984], ["Ga", 0.5126, 0.0097, 0.9975], ["Ga", 0.6693, 0.3531, 0.0009], ["Ga", 0.8184, 0.6547, 0.9996], ["Ga", 0.8559, 0.1887, 0.0003], ["N", 0.1772, 0.6706, 0.0142], ["N", 0.338, 0.0021, 0.0115], ["N", 0.1511, 0.1538, 0.0108], ["N", 0.3326, 0.486, 0.0093], ["N", 0.504, 0.8319, 0.0089], ["N", 0.4906, 0.3226, 0.0149], ["N", 0.6642, 0.6713, 0.0149], ["N", 0.8309, 0.0133, 0.0155], ["N", 0.6781, 0.1825, 0.0106], ["N", 0.8404, 0.5049, 0.0161], ["N", 0.9965, 0.8246, 0.0114], ["N", 0.0084, 0.3425, 0.0189], ["Ga", 0.1717, 0.671, 0.0553], ["Ga", 0.335, 0.0016, 0.0529], ["Ga", 0.1641, 0.1646, 0.0526], ["Ga", 0.3329, 0.4972, 0.0521], ["Ga", 0.5015, 0.8332, 0.052], ["Ga", 0.4978, 0.3317, 0.0547], ["Ga", 0.666, 0.6677, 0.0546], ["Ga", 0.8331, 0.0011, 0.0548], ["Ga", 0.6687, 0.1687, 0.0528], ["Ga", 0.8315, 0.5006, 0.0562], ["Ga", 0.9995, 0.8325, 0.0529], ["Ga", 0.0005, 0.3311, 0.0575], ["N", 0.0, 0.5, 0.0673], ["N", 0.1667, 0.8333, 0.0673], ["N", 0.0, 0.0, 0.0673], ["N", 0.1667, 0.3333, 0.0673], ["N", 0.3333, 0.6667, 0.0673], ["N", 0.3333, 0.1667, 0.0673], ["N", 0.5, 0.5, 0.0673], ["N", 0.6667, 0.8333, 0.0673], ["N", 0.5, 0.0, 0.0673], ["N", 0.6667, 0.3333, 0.0673], ["N", 0.8333, 0.6667, 0.0673], ["N", 0.8333, 0.1667, 0.0673], ["Ga", 0.0, 0.5, 0.1079], ["Ga", 0.1667, 0.8333, 0.1079], ["Ga", 0.0, 0.0, 0.1079], ["Ga", 0.1667, 0.3333, 0.1079], ["Ga", 0.3333, 0.6667, 0.1079], ["Ga", 0.3333, 0.1667, 0.1079], ["Ga", 0.5, 0.5, 0.1079], ["Ga", 0.6667, 0.8333, 0.1079], ["Ga", 0.5, 0.0, 0.1079], ["Ga", 0.6667, 0.3333, 0.1079], ["Ga", 0.8333, 0.6667, 0.1079], ["Ga", 0.8333, 0.1667, 0.1079], ["N", 0.1667, 0.6667, 0.1212], ["N", 0.3333, 1.0, 0.1212], ["N", 0.1667, 0.1667, 0.1212], ["N", 0.3333, 0.5, 0.1212], ["N", 0.5, 0.8333, 0.1212], ["N", 0.5, 0.3333, 0.1212], ["N", 0.6667, 0.6667, 0.1212], ["N", 0.8333, 1.0, 0.1212], ["N", 0.6667, 0.1667, 0.1212], ["N", 0.8333, 0.5, 0.1212], ["N", 0.0, 0.8333, 0.1212], ["N", 1.0, 0.3333, 0.1212], ["Ga", 0.1667, 0.6667, 0.1619], ["Ga", 0.3333, 1.0, 0.1619], ["Ga", 0.1667, 0.1667, 0.1619], ["Ga", 0.3333, 0.5, 0.1619], ["Ga", 0.5, 0.8333, 0.1619], ["Ga", 0.5, 0.3333, 0.1619], ["Ga", 0.6667, 0.6667, 0.1619], ["Ga", 0.8333, 1.0, 0.1619], ["Ga", 0.6667, 0.1667, 0.1619], ["Ga", 0.8333, 0.5, 0.1619], ["Ga", 0.0, 0.8333, 0.1619], ["Ga", 1.0, 0.3333, 0.1619], ["N", 0.0, 0.5, 0.1752], ["N", 0.1667, 0.8333, 0.1752], ["N", 0.0, 0.0, 0.1752], ["N", 0.1667, 0.3333, 0.1752], ["N", 0.3333, 0.6667, 0.1752], ["N", 0.3333, 0.1667, 0.1752], ["N", 0.5, 0.5, 0.1752], ["N", 0.6667, 0.8333, 0.1752], ["N", 0.5, 0.0, 0.1752], ["N", 0.6667, 0.3333, 0.1752], ["N", 0.8333, 0.6667, 0.1752], ["N", 0.8333, 0.1667, 0.1752], ["Ga", 0.0, 0.5, 0.2158], ["Ga", 0.1667, 0.8333, 0.2158], ["Ga", 0.0, 0.0, 0.2158], ["Ga", 0.1667, 0.3333, 0.2158], ["Ga", 0.3333, 0.6667, 0.2158], ["Ga", 0.3333, 0.1667, 0.2158], ["Ga", 0.5, 0.5, 0.2158], ["Ga", 0.6667, 0.8333, 0.2158], ["Ga", 0.5, 0.0, 0.2158], ["Ga", 0.6667, 0.3333, 0.2158], ["Ga", 0.8333, 0.6667, 0.2158], ["Ga", 0.8333, 0.1667, 0.2158], ["N", 0.1667, 0.6667, 0.2291], ["N", 0.3333, 1.0, 0.2291], ["N", 0.1667, 0.1667, 0.2291], ["N", 0.3333, 0.5, 0.2291], ["N", 0.5, 0.8333, 0.2291], ["N", 0.5, 0.3333, 0.2291], ["N", 0.6667, 0.6667, 0.2291], ["N", 0.8333, 1.0, 0.2291], ["N", 0.6667, 0.1667, 0.2291], ["N", 0.8333, 0.5, 0.2291], ["N", 0.0, 0.8333, 0.2291], ["N", 1.0, 0.3333, 0.2291], ["H", 0.3333, 1.0, 0.2503], ["H", 0.1667, 0.1667, 0.2503], ["H", 0.3333, 0.5, 0.2503], ["H", 0.5, 0.8333, 0.2503], ["H", 0.6667, 0.6667, 0.2503], ["H", 0.6667, 0.1667, 0.2503], ["H", 0.8333, 0.5, 0.2503], ["H", 0.0, 0.8333, 0.2503], ["H", 1.0, 0.3333, 0.2503], ["N", 0.9961, 0.1454, 0.7615], ["Zr", 0.2051, 0.2209, 0.7652], ["N", 0.981, 0.7483, 0.8101], ["O", 0.5512, 0.2372, 0.8737], ["Pr", 0.5399, 0.7174, 0.648], ["N", 0.1492, 0.2046, 0.6795], ["Pr", 0.7514, 0.7195, 0.7172], ["Pr", 0.7994, 0.2976, 0.8733], ["O", 0.8416, 0.8927, 0.8338], ["O", 0.7959, 0.2915, 0.9223], ["N", 0.231, 0.1191, 0.8021], ["Zr", 0.6571, 0.4813, 0.6466], ["N", 0.0759, 0.1321, 0.9149], ["N", 0.8512, 0.8403, 0.8953], ["N", 0.9951, 0.2623, 0.967], ["O", 0.8319, 0.636, 0.6218], ["Pr", 0.6957, 0.6606, 0.8209], ["Pr", 0.6491, 0.002, 0.7505], ["Pr", 0.9917, 0.7945, 0.6532], ["Pr", 0.3174, 0.9679, 0.7682], ["N", 0.2854, 0.1394, 0.7356], ["O", 0.9124, 0.6231, 0.9227], ["O", 0.0575, 0.1754, 0.8417], ["N", 0.0206, 0.473, 0.7836], ["Pr", 0.5477, 0.2435, 0.934], ["O", 0.4885, 0.3912, 0.8277], ["Pr", 0.9597, 0.2484, 0.8032], ["Pr", 0.2506, 0.5876, 0.869], ["O", 0.2212, 0.7559, 0.8913], ["O", 0.6075, 0.8122, 0.7262], ["Pr", 0.8397, 0.0816, 0.9365], ["Zr", 0.6682, 0.8401, 0.8814], ["O", 0.4712, 0.0011, 0.7265], ["Pr", 0.571, 0.2549, 0.7238], ["Pr", 0.3672, 0.404, 0.7008], ["O", 0.3567, 0.0308, 0.9166], ["O", 0.0008, 0.9895, 0.6227], ["O", 0.4587, 0.8685, 0.7773], ["O", 0.2225, 0.3735, 0.8014], ["N", 0.1175, 0.96, 0.8615], ["Zr", 0.0027, 0.1458, 0.644], ["Zr", 0.1672, 0.045, 0.7], ["N", 0.358, 0.5847, 0.6817], ["O", 0.7408, 0.516, 0.7339], ["Pr", 0.3837, 0.8275, 0.9353], ["O", 0.5867, 0.8034, 0.9188], ["O", 0.135, 0.4573, 0.9079], ["Zr", 0.4634, 0.8381, 0.8198], ["Zr", 0.0434, 0.9484, 0.822], ["N", 0.8314, 0.8801, 0.9671], ["Pr", 0.9619, 0.2155, 0.7136], ["N", 0.5087, 0.4866, 0.6253], ["O", 0.2016, 0.7166, 0.746], ["N", 0.521, 0.4303, 0.9155], ["Zr", 0.5415, 0.433, 0.874], ["Zr", 0.3152, 0.8573, 0.6411], ["Zr", 0.2702, 0.2813, 0.8309], ["O", 0.7741, 0.2391, 0.7302], ["Pr", 0.2991, 0.591, 0.7745], ["O", 0.7646, 0.2208, 0.8269], ["Pr", 0.36, 0.1949, 0.6406], ["O", 0.7216, 0.6617, 0.6717], ["O", 0.3028, 0.4183, 0.7466], ["O", 0.1645, 0.3127, 0.6231], ["O", 0.8507, 0.103, 0.6724], ["O", 0.3195, 0.3734, 0.8715], ["Pr", 0.9621, 0.5242, 0.7386], ["Zr", 0.9868, 0.0428, 0.8784], ["O", 0.0493, 0.4412, 0.705], ["O", 0.5407, 0.1734, 0.7706], ["O", 0.7498, 0.5156, 0.8596], ["O", 0.5282, 0.7039, 0.8048], ["Pr", 0.2653, 0.3531, 0.9236], ["N", 0.5189, 0.3282, 0.6767], ["N", 0.4481, 0.0432, 0.6199], ["O", 0.1612, 0.708, 0.6701], ["O", 0.3207, 0.1857, 0.9597], ["O", 0.0125, 0.5067, 0.8531], ["O", 0.5437, 0.0301, 0.9592], ["O", 0.88, 0.2019, 0.6201], ["Pr", 0.0126, 0.4924, 0.9406], ["O", 0.6732, 0.329, 0.6236], ["N", 0.2604, 0.6884, 0.8208], ["O", 0.4946, 0.8514, 0.8622], ["Pr", 0.721, 0.6642, 0.9347], ["O", 0.4302, 0.0081, 0.8221], ["Zr", 0.0485, 0.6051, 0.8151], ["Pr", 0.3523, 0.7759, 0.7062], ["Pr", 0.1468, 0.9788, 0.9373], ["O", 0.2825, 0.6159, 0.9596], ["O", 0.667, 0.9101, 0.6193], ["Pr", 0.5761, 0.2414, 0.8143], ["O", 0.8038, 0.0649, 0.8842], ["O", 0.5865, 0.6429, 0.864], ["O", 0.9769, 0.8707, 0.7028], ["O", 0.1411, 0.8199, 0.6177], ["O", 0.487, 0.8959, 0.6663], ["N", 0.6718, 0.4947, 0.9736], ["N", 0.2492, 0.9941, 0.6682], ["Pr", 0.1583, 0.5051, 0.6563], ["Pr", 0.6661, 0.1072, 0.6444], ["N", 0.3229, 0.6819, 0.624], ["Pr", 0.9618, 0.7043, 0.8786], ["Pr", 0.3472, 0.9847, 0.8694], ["O", 0.1846, 0.8191, 0.9614]]}, "structure_after_r2scan": {"lattice_angstrom": [[9.567, 5.524, 0.0], [-9.567, 5.524, 0.0], [0.0, 0.0, 48.135]], "sites_fractional": [["Ga", 0.9999, 0.5007, 0.5755], ["Ga", 0.1608, 0.8298, 0.5805], ["Ga", 0.9993, 0.9947, 0.584], ["Ga", 0.1722, 0.3366, 0.5849], ["Ga", 0.334, 0.6695, 0.5859], ["Ga", 0.3373, 0.1607, 0.5758], ["Ga", 0.5011, 0.5023, 0.5866], ["Ga", 0.6672, 0.8492, 0.5838], ["Ga", 0.4914, 0.0011, 0.5843], ["Ga", 0.6684, 0.3291, 0.5856], ["Ga", 0.8308, 0.664, 0.5844], ["Ga", 0.8404, 0.1697, 0.5825], ["N", 0.1672, 0.6659, 0.5685], ["N", 0.3263, 0.9922, 0.5663], ["N", 0.168, 0.1654, 0.5708], ["N", 0.3357, 0.5014, 0.5709], ["N", 0.4963, 0.837, 0.5695], ["N", 0.5038, 0.3339, 0.5704], ["N", 0.6666, 0.6734, 0.5717], ["N", 0.8409, 0.0048, 0.5693], ["N", 0.6692, 0.1655, 0.5705], ["N", 0.8298, 0.4967, 0.5694], ["N", 0.9935, 0.83, 0.5691], ["N", 0.0069, 0.3363, 0.569], ["Ga", 0.1694, 0.668, 0.5282], ["Ga", 0.3333, 0.9978, 0.527], ["Ga", 0.165, 0.1663, 0.5291], ["Ga", 0.3343, 0.501, 0.5303], ["Ga", 0.4993, 0.8337, 0.5297], ["Ga", 0.5026, 0.3361, 0.5291], ["Ga", 0.6663, 0.6683, 0.5306], ["Ga", 0.8337, 0.9997, 0.5291], ["Ga", 0.6665, 0.1662, 0.5299], ["Ga", 0.831, 0.4997, 0.5286], ["Ga", 0.9983, 0.8329, 0.529], ["Ga", 0.001, 0.3322, 0.5283], ["N", 0.0, 0.5, 0.5156], ["N", 0.1667, 0.8333, 0.5156], ["N", 0.0, 0.0, 0.5156], ["N", 0.1667, 0.3333, 0.5156], ["N", 0.3333, 0.6667, 0.5156], ["N", 0.3333, 0.1667, 0.5156], ["N", 0.5, 0.5, 0.5156], ["N", 0.6667, 0.8333, 0.5156], ["N", 0.5, 0.0, 0.5156], ["N", 0.6667, 0.3333, 0.5156], ["N", 0.8333, 0.6667, 0.5156], ["N", 0.8333, 0.1667, 0.5156], ["Ga", 0.0, 0.5, 0.475], ["Ga", 0.1667, 0.8333, 0.475], ["Ga", 0.0, 0.0, 0.475], ["Ga", 0.1667, 0.3333, 0.475], ["Ga", 0.3333, 0.6667, 0.475], ["Ga", 0.3333, 0.1667, 0.475], ["Ga", 0.5, 0.5, 0.475], ["Ga", 0.6667, 0.8333, 0.475], ["Ga", 0.5, 0.0, 0.475], ["Ga", 0.6667, 0.3333, 0.475], ["Ga", 0.8333, 0.6667, 0.475], ["Ga", 0.8333, 0.1667, 0.475], ["N", 0.1667, 0.6667, 0.4617], ["N", 0.3333, 1.0, 0.4617], ["N", 0.1667, 0.1667, 0.4617], ["N", 0.3333, 0.5, 0.4617], ["N", 0.5, 0.8333, 0.4617], ["N", 0.5, 0.3333, 0.4617], ["N", 0.6667, 0.6667, 0.4617], ["N", 0.8333, 1.0, 0.4617], ["N", 0.6667, 0.1667, 0.4617], ["N", 0.8333, 0.5, 0.4617], ["N", 0.0, 0.8333, 0.4617], ["N", 1.0, 0.3333, 0.4617], ["Ga", 0.1667, 0.6667, 0.421], ["Ga", 0.3333, 1.0, 0.421], ["Ga", 0.1667, 0.1667, 0.421], ["Ga", 0.3333, 0.5, 0.421], ["Ga", 0.5, 0.8333, 0.421], ["Ga", 0.5, 0.3333, 0.421], ["Ga", 0.6667, 0.6667, 0.421], ["Ga", 0.8333, 1.0, 0.421], ["Ga", 0.6667, 0.1667, 0.421], ["Ga", 0.8333, 0.5, 0.421], ["Ga", 0.0, 0.8333, 0.421], ["Ga", 1.0, 0.3333, 0.421], ["N", 0.0, 0.5, 0.4077], ["N", 0.1667, 0.8333, 0.4077], ["N", 0.0, 0.0, 0.4077], ["N", 0.1667, 0.3333, 0.4077], ["N", 0.3333, 0.6667, 0.4077], ["N", 0.3333, 0.1667, 0.4077], ["N", 0.5, 0.5, 0.4077], ["N", 0.6667, 0.8333, 0.4077], ["N", 0.5, 0.0, 0.4077], ["N", 0.6667, 0.3333, 0.4077], ["N", 0.8333, 0.6667, 0.4077], ["N", 0.8333, 0.1667, 0.4077], ["Ga", 0.0, 0.5, 0.3671], ["Ga", 0.1667, 0.8333, 0.3671], ["Ga", 0.0, 0.0, 0.3671], ["Ga", 0.1667, 0.3333, 0.3671], ["Ga", 0.3333, 0.6667, 0.3671], ["Ga", 0.3333, 0.1667, 0.3671], ["Ga", 0.5, 0.5, 0.3671], ["Ga", 0.6667, 0.8333, 0.3671], ["Ga", 0.5, 0.0, 0.3671], ["Ga", 0.6667, 0.3333, 0.3671], ["Ga", 0.8333, 0.6667, 0.3671], ["Ga", 0.8333, 0.1667, 0.3671], ["N", 0.1667, 0.6667, 0.3538], ["N", 0.3333, 1.0, 0.3538], ["N", 0.1667, 0.1667, 0.3538], ["N", 0.3333, 0.5, 0.3538], ["N", 0.5, 0.8333, 0.3538], ["N", 0.5, 0.3333, 0.3538], ["N", 0.6667, 0.6667, 0.3538], ["N", 0.8333, 1.0, 0.3538], ["N", 0.6667, 0.1667, 0.3538], ["N", 0.8333, 0.5, 0.3538], ["N", 0.0, 0.8333, 0.3538], ["N", 1.0, 0.3333, 0.3538], ["H", 0.3333, 1.0, 0.3326], ["H", 0.1667, 0.1667, 0.3326], ["H", 0.3333, 0.5, 0.3326], ["H", 0.5, 0.8333, 0.3326], ["H", 0.6667, 0.6667, 0.3326], ["H", 0.6667, 0.1667, 0.3326], ["H", 0.8333, 0.5, 0.3326], ["H", 0.0, 0.8333, 0.3326], ["H", 1.0, 0.3333, 0.3326], ["Ga", 0.0061, 0.5042, 0.0118], ["Ga", 0.1691, 0.8297, 0.9992], ["Ga", 0.9704, 0.9798, 0.998], ["Ga", 0.1428, 0.3192, 0.997], ["Ga", 0.3309, 0.6542, 0.997], ["Ga", 0.3248, 0.1642, 0.9982], ["Ga", 0.516, 0.4958, 0.9996], ["Ga", 0.6858, 0.8429, 0.9982], ["Ga", 0.5097, 0.0076, 0.9971], ["Ga", 0.6676, 0.3529, 0.0004], ["Ga", 0.817, 0.6549, 0.9993], ["Ga", 0.8547, 0.188, 0.9998], ["N", 0.1762, 0.6698, 0.0143], ["N", 0.3366, 0.001, 0.0115], ["N", 0.1509, 0.1538, 0.0106], ["N", 0.3323, 0.4862, 0.0094], ["N", 0.5033, 0.8314, 0.0092], ["N", 0.4894, 0.3218, 0.0148], ["N", 0.6638, 0.6717, 0.0151], ["N", 0.8311, 0.0135, 0.0154], ["N", 0.6763, 0.1812, 0.0103], ["N", 0.8399, 0.5042, 0.0158], ["N", 0.9958, 0.8244, 0.0116], ["N", 0.0074, 0.3416, 0.0187], ["Ga", 0.1716, 0.6709, 0.0551], ["Ga", 0.3349, 0.0016, 0.0526], ["Ga", 0.1639, 0.1645, 0.0522], ["Ga", 0.3328, 0.4969, 0.0519], ["Ga", 0.5016, 0.8332, 0.0517], ["Ga", 0.4975, 0.3314, 0.0544], ["Ga", 0.6659, 0.6678, 0.0545], ["Ga", 0.833, 0.0012, 0.0545], ["Ga", 0.6685, 0.1687, 0.0524], ["Ga", 0.8316, 0.5006, 0.0559], ["Ga", 0.9993, 0.8324, 0.0527], ["Ga", 0.0005, 0.3312, 0.0572], ["N", 0.0, 0.5, 0.0673], ["N", 0.1667, 0.8333, 0.0673], ["N", 0.0, 0.0, 0.0673], ["N", 0.1667, 0.3333, 0.0673], ["N", 0.3333, 0.6667, 0.0673], ["N", 0.3333, 0.1667, 0.0673], ["N", 0.5, 0.5, 0.0673], ["N", 0.6667, 0.8333, 0.0673], ["N", 0.5, 0.0, 0.0673], ["N", 0.6667, 0.3333, 0.0673], ["N", 0.8333, 0.6667, 0.0673], ["N", 0.8333, 0.1667, 0.0673], ["Ga", 0.0, 0.5, 0.1079], ["Ga", 0.1667, 0.8333, 0.1079], ["Ga", 0.0, 0.0, 0.1079], ["Ga", 0.1667, 0.3333, 0.1079], ["Ga", 0.3333, 0.6667, 0.1079], ["Ga", 0.3333, 0.1667, 0.1079], ["Ga", 0.5, 0.5, 0.1079], ["Ga", 0.6667, 0.8333, 0.1079], ["Ga", 0.5, 0.0, 0.1079], ["Ga", 0.6667, 0.3333, 0.1079], ["Ga", 0.8333, 0.6667, 0.1079], ["Ga", 0.8333, 0.1667, 0.1079], ["N", 0.1667, 0.6667, 0.1212], ["N", 0.3333, 1.0, 0.1212], ["N", 0.1667, 0.1667, 0.1212], ["N", 0.3333, 0.5, 0.1212], ["N", 0.5, 0.8333, 0.1212], ["N", 0.5, 0.3333, 0.1212], ["N", 0.6667, 0.6667, 0.1212], ["N", 0.8333, 1.0, 0.1212], ["N", 0.6667, 0.1667, 0.1212], ["N", 0.8333, 0.5, 0.1212], ["N", 0.0, 0.8333, 0.1212], ["N", 1.0, 0.3333, 0.1212], ["Ga", 0.1667, 0.6667, 0.1619], ["Ga", 0.3333, 1.0, 0.1619], ["Ga", 0.1667, 0.1667, 0.1619], ["Ga", 0.3333, 0.5, 0.1619], ["Ga", 0.5, 0.8333, 0.1619], ["Ga", 0.5, 0.3333, 0.1619], ["Ga", 0.6667, 0.6667, 0.1619], ["Ga", 0.8333, 1.0, 0.1619], ["Ga", 0.6667, 0.1667, 0.1619], ["Ga", 0.8333, 0.5, 0.1619], ["Ga", 0.0, 0.8333, 0.1619], ["Ga", 1.0, 0.3333, 0.1619], ["N", 0.0, 0.5, 0.1752], ["N", 0.1667, 0.8333, 0.1752], ["N", 0.0, 0.0, 0.1752], ["N", 0.1667, 0.3333, 0.1752], ["N", 0.3333, 0.6667, 0.1752], ["N", 0.3333, 0.1667, 0.1752], ["N", 0.5, 0.5, 0.1752], ["N", 0.6667, 0.8333, 0.1752], ["N", 0.5, 0.0, 0.1752], ["N", 0.6667, 0.3333, 0.1752], ["N", 0.8333, 0.6667, 0.1752], ["N", 0.8333, 0.1667, 0.1752], ["Ga", 0.0, 0.5, 0.2158], ["Ga", 0.1667, 0.8333, 0.2158], ["Ga", 0.0, 0.0, 0.2158], ["Ga", 0.1667, 0.3333, 0.2158], ["Ga", 0.3333, 0.6667, 0.2158], ["Ga", 0.3333, 0.1667, 0.2158], ["Ga", 0.5, 0.5, 0.2158], ["Ga", 0.6667, 0.8333, 0.2158], ["Ga", 0.5, 0.0, 0.2158], ["Ga", 0.6667, 0.3333, 0.2158], ["Ga", 0.8333, 0.6667, 0.2158], ["Ga", 0.8333, 0.1667, 0.2158], ["N", 0.1667, 0.6667, 0.2291], ["N", 0.3333, 1.0, 0.2291], ["N", 0.1667, 0.1667, 0.2291], ["N", 0.3333, 0.5, 0.2291], ["N", 0.5, 0.8333, 0.2291], ["N", 0.5, 0.3333, 0.2291], ["N", 0.6667, 0.6667, 0.2291], ["N", 0.8333, 1.0, 0.2291], ["N", 0.6667, 0.1667, 0.2291], ["N", 0.8333, 0.5, 0.2291], ["N", 0.0, 0.8333, 0.2291], ["N", 1.0, 0.3333, 0.2291], ["H", 0.3333, 1.0, 0.2503], ["H", 0.1667, 0.1667, 0.2503], ["H", 0.3333, 0.5, 0.2503], ["H", 0.5, 0.8333, 0.2503], ["H", 0.6667, 0.6667, 0.2503], ["H", 0.6667, 0.1667, 0.2503], ["H", 0.8333, 0.5, 0.2503], ["H", 0.0, 0.8333, 0.2503], ["H", 1.0, 0.3333, 0.2503], ["N", 0.9856, 0.1367, 0.7607], ["Zr", 0.1952, 0.2095, 0.7649], ["N", 0.9589, 0.7302, 0.8111], ["O", 0.5545, 0.2296, 0.8758], ["Pr", 0.5407, 0.718, 0.6484], ["N", 0.1556, 0.2122, 0.6793], ["Pr", 0.755, 0.7233, 0.716], ["Pr", 0.8, 0.2924, 0.8727], ["O", 0.8312, 0.8818, 0.835], ["O", 0.7946, 0.2782, 0.9223], ["N", 0.219, 0.1032, 0.801], ["Zr", 0.6606, 0.4853, 0.6465], ["N", 0.0676, 0.1191, 0.9144], ["N", 0.8425, 0.8263, 0.8948], ["N", 0.9938, 0.2645, 0.9671], ["O", 0.8362, 0.6354, 0.6217], ["Pr", 0.6905, 0.6481, 0.8224], ["Pr", 0.6563, 0.0078, 0.7495], ["Pr", 0.9976, 0.7947, 0.6536], ["Pr", 0.3272, 0.9729, 0.7678], ["N", 0.2823, 0.1343, 0.7359], ["O", 0.9041, 0.6077, 0.9223], ["O", 0.0501, 0.1578, 0.8405], ["N", 0.0229, 0.472, 0.7837], ["Pr", 0.5502, 0.2323, 0.931], ["O", 0.4822, 0.3759, 0.8278], ["Pr", 0.9603, 0.2451, 0.8027], ["Pr", 0.2531, 0.5896, 0.8679], ["O", 0.216, 0.7499, 0.8917], ["O", 0.6077, 0.8119, 0.7252], ["Pr", 0.8439, 0.0756, 0.9355], ["Zr", 0.6598, 0.83, 0.8815], ["O", 0.4793, 0.0079, 0.7258], ["Pr", 0.5825, 0.2625, 0.7241], ["Pr", 0.3662, 0.4023, 0.7019], ["O", 0.3571, 0.0226, 0.9154], ["O", 0.0011, 0.9894, 0.6236], ["O", 0.4697, 0.8705, 0.7774], ["O", 0.2183, 0.3653, 0.8018], ["N", 0.1098, 0.944, 0.8611], ["Zr", 0.0041, 0.1491, 0.6442], ["Zr", 0.1679, 0.0467, 0.6999], ["N", 0.3669, 0.5881, 0.6823], ["O", 0.7494, 0.5232, 0.7327], ["Pr", 0.3782, 0.8213, 0.9343], ["O", 0.5787, 0.7964, 0.9188], ["O", 0.1455, 0.4564, 0.9073], ["Zr", 0.4624, 0.8321, 0.8191], ["Zr", 0.0313, 0.9343, 0.8216], ["N", 0.8284, 0.8773, 0.9674], ["Pr", 0.9719, 0.2275, 0.7137], ["N", 0.5108, 0.4906, 0.6253], ["O", 0.2086, 0.722, 0.7464], ["N", 0.5202, 0.4253, 0.9152], ["Zr", 0.5358, 0.422, 0.8737], ["Zr", 0.3188, 0.8622, 0.6419], ["Zr", 0.2632, 0.2669, 0.8301], ["O", 0.7828, 0.2476, 0.7296], ["Pr", 0.2939, 0.5863, 0.7754], ["O", 0.7661, 0.2133, 0.8273], ["Pr", 0.3644, 0.2006, 0.6425], ["O", 0.7267, 0.668, 0.6703], ["O", 0.2875, 0.4078, 0.7465], ["O", 0.1634, 0.3172, 0.6232], ["O", 0.857, 0.1175, 0.6726], ["O", 0.3129, 0.3524, 0.8713], ["Pr", 0.9684, 0.5288, 0.7387], ["Zr", 0.9792, 0.0284, 0.8778], ["O", 0.057, 0.4528, 0.7042], ["O", 0.5499, 0.1791, 0.7706], ["O", 0.7435, 0.5063, 0.858], ["O", 0.5142, 0.6873, 0.8054], ["Pr", 0.2647, 0.3423, 0.9214], ["N", 0.5268, 0.333, 0.6773], ["N", 0.4465, 0.0492, 0.6193], ["O", 0.1636, 0.7123, 0.67], ["O", 0.319, 0.1785, 0.9592], ["O", 0.0102, 0.5007, 0.8536], ["O", 0.5358, 0.0235, 0.959], ["O", 0.8804, 0.2022, 0.6198], ["Pr", 0.0131, 0.4811, 0.9392], ["O", 0.6801, 0.3315, 0.624], ["N", 0.2554, 0.6903, 0.8205], ["O", 0.4823, 0.8355, 0.8624], ["Pr", 0.7189, 0.6533, 0.9337], ["O", 0.4309, 0.0055, 0.822], ["Zr", 0.0423, 0.5987, 0.8155], ["Pr", 0.3615, 0.7798, 0.7068], ["Pr", 0.1516, 0.9757, 0.9358], ["O", 0.2797, 0.6146, 0.96], ["O", 0.6675, 0.9147, 0.6192], ["Pr", 0.5793, 0.2361, 0.8148], ["O", 0.7984, 0.0539, 0.8839], ["O", 0.5748, 0.6296, 0.8652], ["O", 0.9782, 0.8734, 0.7012], ["O", 0.1457, 0.8198, 0.6176], ["O", 0.4914, 0.9008, 0.6661], ["N", 0.6698, 0.4962, 0.9741], ["N", 0.2498, 0.9943, 0.6685], ["Pr", 0.1677, 0.5096, 0.6572], ["Pr", 0.6684, 0.1095, 0.6444], ["N", 0.3285, 0.6861, 0.6242], ["Pr", 0.9582, 0.6947, 0.8781], ["Pr", 0.3393, 0.9712, 0.8682], ["O", 0.1781, 0.8123, 0.9614]]}, "definitions": "The barrier for holes is the channel's valence edge less the insulator's, and that for electrons is the insulator's conduction edge less the channel's. By our own rule, the glass's valence edge passes over one filled level for every 20 anions, which in oxides usually puts it 0.2 to 0.7 eV under the highest, and with nitrogen can put it further. Its conduction edge passes over up to as many empty levels that are spread over fewer than ten atoms.", "run_times": ["r²SCAN and HSE06 on the channel's crystal in our DFT code (4 atoms): 11 s on 16 vCPUs (Intel Xeon).", "melt, quench and vibrations of the glass with PET-MAD, 6 runs (97 atoms): 1,571 to 1,630 s each on 4 vCPUs (AMD EPYC).", "r²SCAN relaxation of the glass in our DFT code, 6 runs (97 atoms): 340 to 2,204 s each on 16 vCPUs (AMD EPYC, Intel Xeon).", "levels of the glass in our DFT code, once with HSE06 and twice with dielectric-dependent PBE0, 6 runs (97 atoms): 282 to 773 s each on 16 vCPUs (AMD EPYC, Intel Xeon).", "melt and quench of the insulator on the channel with PET-MAD, 10 runs (273 atoms): 1,049 to 1,931 s each on 16 vCPUs (AMD EPYC).", "r²SCAN relaxation of the stack in our DFT code, 10 runs (363 atoms): 423 to 1,764 s each on 16 vCPUs (AMD EPYC, Intel Xeon)."]}